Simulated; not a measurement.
{"formula": "Sr2Ag", "space_group": "C2/m", "property": "plasma frequency and Fermi velocity", "method": {"name": "r²SCAN", "program": "The DFT code and BoltzTraP2 26.3.1", "known_error": "In our tests on 28 metals, its plasma frequencies missed the measured ones by 13% in the median and were mostly too high, most of all in the magnets Fe and FeSn, at 1.7 and 2.6 times the measured."}, "notes": ["BoltzTraP2 interpolated the bands from 5201 irreducible k-points. The sums over the Fermi surface are at 300 K, without spin–orbit coupling. The plasma frequency is Drude's, unscreened. All electrons are taken to have one mean free path λ, which isn't calculated. Correlations that make electrons heavier are left out."], "caution": "The crystal's structure or ground state is in some doubt; see the notes after the results.", "structure": {"cell": {"a": 14.457, "b": 4.364, "c": 9.555, "beta": 127.37}, "sites": [["Sr", "4i", 0.0801, 0, 0.38], ["Sr", "4i", 0.3243, 0, 0.9147], ["Ag", "4i", 0.3879, 0, 0.326]], "relaxed_in": "r²SCAN", "starting_structure": "a calculated one from the Alexandria database"}, "values": {"plasma_frequency_eV": 3.25, "rms_fermi_velocity_1e5_m_per_s": 4.56, "resistivity_times_mean_free_path_1e-16_ohm_m2": 23.3, "lowest_plasma_frequency_eV": 2.87, "highest_plasma_frequency_eV": 3.85, "resistivity_times_mean_free_path_along_best_axis_1e-16_ohm_m2": 17.6, "resistivity_times_mean_free_path_along_worst_axis_1e-16_ohm_m2": 28.3}, "ground_state": {"method": "r²SCAN", "program": "dft", "energy_above_hull_meV_per_atom": 7, "magnetic_order": "none"}, "notes_on_the_results": {"notes": ["The plasma frequency is 3.85 eV at 9° from the normal to the bc plane, 2.94 at 9° from c and 2.87 along b, with a root mean square of 3.25. On their own k-mesh, these sums have 0.78 states per eV and atom at the Fermi level.", "The resistivity times λ is 17.6 × 10⁻¹⁶ Ω m² at 12° from the normal to the bc plane, 27.6 along b and 28.3 at 12° from c, with a harmonic mean of 23.3.", "The remaining notes are on the crystal's structure and ground state.", "Learned potentials relaxed some other structures of this formula and put them higher, and DFT didn't calculate them, so one may still be lower."]}, "run_times": {"this_property": ["r²SCAN single point with band energies, 11 runs (6 atoms, 192 k-points): from 10 s (bands at 320 k-points) to 44 s (bands at 1,829 k-points) on 16 vCPUs (AMD EPYC), summing to 3.8 min.", "BoltzTraP2, band interpolation and Boltzmann transport, 4 runs (6 atoms, 6 bands): from 4 s (104 irreducible k-points) to 18 s (1,829 irreducible k-points) on 4 vCPUs (AMD EPYC), summing to 32 s.", "BoltzTraP2, band interpolation and Boltzmann transport (6 atoms, 6 bands, 5,201 irreducible k-points): 70 s on 32 vCPUs (Intel Xeon).", "Together these used 1.7 vCPU-hours."]}}